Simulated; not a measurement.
{"formula": "Y12ScC7", "space_group": "R-3", "property": "electric field gradients and quadrupole couplings", "method": {"name": "r²SCAN", "program": "dft", "known_error": "In our tests on 74 crystals, none a known magnet or with a U, 83 quadrupole couplings lay typically 10% from the measured ones, but small ones can be far off, and in four salts with nearly degenerate d orbitals Fe's Mössbauer splittings were mostly 1.6 to 3 times too large."}, "notes": ["The gradients are for atoms at rest. Vzz is the tensor's principal value of largest size. A coupling is the size of eQVzz/h, for the isotope's tabulated quadrupole moment Q (Stone, IAEA, INDC(NDS)-0833, 2021). A site's number counts its element's sites in the structure's order.", "The gradients are those of the magnetic state, whose order, uneven filling of the orbitals or slight distortion can give a site a gradient or an asymmetry that the structure's symmetry forbids. Where it makes a site's atoms differ, the largest is given. An NQR line leaves out the hyperfine field of that order, which would split it."], "caution": "Some of these results are doubtful; see the notes after them.", "structure": {"cell": {"a": 13.069, "c": 8.795}, "sites": [["Y", "18f", 0.0331, 0.4453, 0.6581], ["Y", "18f", 0.0494, 0.884, 0.3223], ["Sc", "3a", 0, 0, 0], ["C", "3b", 0, 0, 0.5], ["C", "18f", 0.0534, 0.8723, 0.8341]], "relaxed_in": "r²SCAN", "starting_structure": "a calculated one from the Alexandria database"}, "values": {"sites": {"Y1": {"Vzz_1e21_V_per_m2": 17.2, "asymmetry": 0.69}, "Y2": {"Vzz_1e21_V_per_m2": -3.2, "asymmetry": 0.44}, "Sc": {"Vzz_1e21_V_per_m2": -0.21, "asymmetry": 0.0, "Vzz_axis": "along c", "isotope": "45Sc", "quadrupole_coupling_size_MHz": 1.1, "highest_NQR_line_MHz": 0.236}, "C1": {"Vzz_1e21_V_per_m2": -0.55, "asymmetry": 0.0}, "C2": {"Vzz_1e21_V_per_m2": -0.98, "asymmetry": 0.37}}}, "ground_state": {"method": "r²SCAN", "program": "dft", "energy_above_hull_meV_per_atom": 69, "magnetic_order": "ferromagnetic", "kind_of_order_is_decided_in_this_method": false}, "notes_on_the_results": {"notes": ["At Y1, Y2, C1 and C2, a coarser mesh of k-points may change the gradient by up to a quarter, or by 0.04 × 10²¹ V/m² where it is small.", "The remaining notes are on the crystal's structure and ground state.", "The magnetic order is undecided, since the lowest states are too close to rank with confidence. DFT often gives a metal weak moments that the real one lacks, so this one's may not be real."]}, "run_times": {"this_property": ["r²SCAN single point with electric field gradients, 2 runs (20 atoms, spin-polarised): 46 s (6×6×6 k-mesh) and 90 s (425 k-points) on 16 vCPUs (Intel Xeon)."]}}